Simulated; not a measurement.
{"material": "amorphous SiO₂/largely crystalline HfO₂ with an oxide layer of 75% Lu and 25% Gd", "family": "dipole layers between amorphous silica and largely crystalline hafnia", "design": {"dopant": "Lu", "codopant": "Gd", "share": 25}, "added_cations_1e14_per_cm2": {"Gd": 1.81, "Lu": 5.44}, "method": "Learned potentials made this structure. NEP89 quenched the two films, and PET-MAD relaxed them, and then, with every mass set to 25 u, melted the middle of the stack at 5000 K, held it at 3200 K for 4.5 ps, cooled it to 1400 K in 9 ps and then to 100 K, and relaxed it. r²SCAN in VASP at 420 eV (PAW, Γ point, dipole correction) then relaxed it for up to 12 steps, towards 0.12 eV/Å. Atoms tagged 0 stayed where the potentials put them, and those tagged 2 moved as one body. A threshold shift is the vacuum step of a blank, which is the same stack with a layer of HfO₂, less this stack's. The learned potential is poor for open 4f shells, so it melted Y in place of Gd, and only the DFT relaxation tells the two apart. There Gd is trivalent, with its 4f electrons held in the core, so their levels are left out of the gap. Our DFT code has no PAW file of Eu, Gd or Yb with 4f in the core, so VASP calculated these cells. The undoped ones are our DFT code's.", "check_against_measurements": "This method missed its check: for six elements, differences between mean shifts were 0.32 V off, where 0.25 was allowed and predicting no change gives 0.44. That supports a large change's direction, and not its size. The other quantities are unchecked. Measured with Gd alone, in other stacks: about −0.35 V from a cap of unknown dose, though +0.11 V without the gate's silicon overlayer (Caraveo-Frescas et al., Applied Physics Letters, 2012). No measured shift was compared for Lu.", "limits": "There is no silicon channel, gate metal or fixed charge, and the layer was put at the interface by hand. The potentials have no explicit long-range electrostatics. PET-MAD's energies favour large dipoles more than r²SCAN's do, so it probably exaggerates differences between layers. The slab's free faces can set its gap. The melt's height is fixed by an assumed volume for each oxide, which the added thickness mostly repeats.", "note": "This is one small glass. Its step scatters from glass to glass by 0.6 to 1.2 V, depending on the layer, so only the mean of many is a prediction. A state's shares are of its weight inside VASP's PAW spheres, and another division would give other shares.", "zero_of_the_shifts": "The blank only adds HfO₂ to HfO₂, which should shift nothing, yet its vacuum step lies 0.26 ± 0.05 V from that of the stack with no layer, for an unknown cause. So the zero of these shifts is unsure by about that much, and those from the blank were mostly more negative than the measured ones.", "threshold_shift_of_all_cells_V": {"mean": -0.373, "standard_error": 0.072, "cells": 128, "mean_from_the_stack_with_no_layer": -0.108}, "r2SCAN": {"vacuum_step_hafnia_less_silica_eV": -0.914, "slab_gap_eV": 4.168, "highest_filled_state_shares": {"O": 0.94, "Si": 0.0, "Hf": 0.06, "Lu": 0.0, "Gd": 0.0}, "lowest_empty_state_shares": {"O": 0.18, "Si": 0.0, "Hf": 0.79, "Lu": 0.02, "Gd": 0.01}, "threshold_shift_V": 0.14, "largest_force_left_eV_per_angstrom": 1.048, "dopants": {"Gd": {"effective_coordination_number": 6.55, "oxygen_bond_angstrom": 2.346, "share_of_its_oxygens_on_Si": 0.25, "share_of_its_oxygens_on_Hf": 0.75}, "Lu": {"effective_coordination_number": 5.08, "oxygen_bond_angstrom": 2.18, "share_of_its_oxygens_on_Si": 0.65, "share_of_its_oxygens_on_Hf": 0.48}}, "Si_O_Si_bridges": 39, "oxygens_on_one_Si": 18, "O_O_bonds": 0}, "structure_from_the_learned_potentials": {"cell_angstrom": [10.5, 10.5, 29.0], "elements": "O O O O O O Si O O O O Si O Si O O O O O O Si Si O O O Si O O Si Si O O Si O O O Si Si O O O Si O Si O Si O O O O O Si Si Si O O Si Si O Si O Si O Si O O O Si O O O Si O O O Hf O O O Hf Hf Hf O O O Hf Hf O O O O O O O O O O O Hf O O Hf O Hf O Hf O O Hf Hf O O Hf O O Hf Hf Hf O O O O O Hf Hf Hf O O O O O O Hf O O O Hf Hf O O Hf Hf O O O O Lu Lu O O O Lu O O Lu O Lu O Gd O Lu O O Gd", "tags": "10001101011011010100010001101011110100110100101110011000110110110010001012112222121121221212222111111221211221212112211222212111121221121112221211111111111111111111", "positions_angstrom": [[3.666, 6.51, 14.648], [0.661, 9.747, 8.135], [6.392, 0.08, 5.87], [7.056, 6.276, 7.76], [9.286, 1.549, 12.013], [6.726, 4.392, 9.813], [3.548, 4.322, 8.382], [1.046, 9.522, 13.817], [1.014, 5.761, 5.512], [2.537, 8.108, 9.454], [4.764, 9.388, 12.602], [2.032, 4.522, 5.811], [4.178, 7.258, 11.391], [7.493, 9.09, 9.618], [0.21, 8.219, 6.017], [8.711, 2.101, 9.44], [8.786, 9.761, 6.86], [3.877, 5.69, 9.206], [6.623, 9.384, 8.285], [3.448, 2.837, 9.029], [7.683, 5.137, 8.691], [5.483, 8.153, 11.805], [4.848, 4.446, 7.413], [6.923, 8.059, 5.935], [3.56, 4.6, 5.16], [9.778, 6.934, 9.324], [5.42, 4.477, 12.165], [0.083, 6.417, 7.924], [1.863, 9.636, 9.299], [8.781, 2.547, 7.885], [8.851, 8.284, 9.217], [3.505, 1.038, 14.241], [10.277, 8.736, 14.47], [2.14, 5.737, 10.855], [0.452, 0.403, 5.757], [10.296, 9.072, 19.222], [10.4, 6.648, 6.314], [6.131, 1.59, 6.438], [2.63, 2.406, 16.24], [10.018, 4.776, 15.17], [1.228, 3.154, 5.362], [2.493, 2.271, 14.587], [7.602, 1.926, 6.997], [0.953, 1.858, 6.323], [0.08, 7.108, 10.721], [5.069, 4.354, 5.806], [8.767, 5.762, 9.696], [6.386, 8.326, 10.499], [8.046, 4.222, 12.316], [2.431, 1.623, 6.933], [10.278, 2.245, 7.377], [9.436, 0.763, 16.22], [8.165, 1.456, 10.817], [3.51, 1.493, 8.125], [5.62, 2.829, 5.486], [5.017, 1.381, 7.591], [7.601, 8.231, 13.765], [6.754, 3.919, 11.413], [8.871, 6.285, 5.827], [3.18, 6.766, 10.17], [1.296, 10.129, 10.719], [7.275, 6.494, 6.169], [6.535, 7.414, 12.832], [0.908, 6.193, 11.783], [2.263, 4.556, 7.423], [8.531, 4.134, 7.753], [7.881, 10.39, 10.509], [10.399, 9.663, 6.69], [6.222, 5.468, 5.414], [3.064, 0.186, 8.934], [1.564, 7.099, 12.972], [7.186, 9.444, 6.749], [9.479, 9.822, 15.397], [3.951, 10.213, 23.828], [2.262, 7.568, 18.387], [9.003, 7.529, 19.521], [9.188, 2.567, 21.827], [7.448, 7.773, 23.783], [7.453, 10.216, 23.831], [5.699, 3.814, 23.411], [5.608, 9.752, 19.942], [7.45, 1.156, 22.306], [4.715, 4.514, 19.118], [7.679, 9.136, 19.819], [3.949, 2.52, 23.778], [8.988, 6.206, 16.204], [3.954, 6.4, 22.305], [9.201, 0.036, 22.017], [0.363, 4.932, 12.63], [3.948, 4.964, 23.836], [10.055, 6.025, 17.908], [2.194, 2.56, 21.826], [0.454, 4.96, 23.841], [9.196, 7.814, 21.825], [5.703, 0.037, 22.014], [2.345, 0.18, 18.403], [4.821, 2.216, 17.828], [9.172, 8.39, 13.267], [0.995, 1.843, 18.493], [7.476, 6.208, 20.057], [7.175, 1.136, 20.142], [5.703, 9.066, 23.403], [5.696, 2.564, 21.823], [5.652, 2.639, 19.709], [7.449, 4.965, 23.84], [1.957, 9.304, 19.752], [0.34, 6.53, 20.239], [0.444, 2.518, 23.781], [9.198, 3.815, 23.415], [6.582, 5.543, 18.359], [5.702, 5.285, 22.021], [5.941, 2.918, 14.293], [7.45, 6.404, 22.311], [9.608, 2.081, 18.756], [3.463, 8.932, 15.761], [2.204, 9.062, 23.403], [0.454, 6.398, 22.308], [3.567, 7.197, 16.74], [2.377, 5.492, 16.79], [2.21, 7.809, 21.819], [7.443, 2.522, 23.784], [3.958, 7.771, 23.776], [9.202, 5.288, 22.028], [1.275, 5.774, 18.678], [3.95, 1.151, 22.303], [9.03, 0.301, 19.519], [0.417, 1.072, 16.717], [8.402, 0.24, 17.437], [0.58, 0.696, 20.199], [0.459, 7.768, 23.775], [5.913, 0.68, 15.844], [2.202, 5.282, 22.018], [9.201, 9.067, 23.408], [4.443, 1.043, 20.171], [7.03, 3.524, 18.59], [0.452, 10.209, 23.834], [3.639, 3.835, 17.475], [4.832, 4.557, 14.082], [1.065, 2.104, 13.806], [2.199, 0.034, 22.015], [0.45, 1.15, 22.308], [2.2, 3.814, 23.411], [4.965, 4.438, 16.152], [5.703, 7.813, 21.819], [2.981, 3.797, 14.082], [5.249, 6.86, 17.572], [1.429, 5.584, 14.57], [0.587, 0.52, 12.393], [6.783, 2.2, 11.323], [7.697, 7.446, 15.174], [7.982, 7.427, 17.717], [3.063, 8.482, 13.696], [5.481, 9.711, 17.97], [1.825, 3.743, 18.683], [5.65, 0.81, 13.779], [7.535, 4.954, 16.603], [9.503, 3.418, 13.557], [6.995, 9.658, 14.163], [6.795, 2.738, 16.427], [3.852, 8.917, 20.123], [7.047, 9.258, 16.581], [8.729, 1.96, 15.363], [0.17, 7.41, 15.319], [3.928, 0.384, 16.797]]}, "structure_after_r2SCAN": {"cell_angstrom": [10.5, 10.5, 29.0], "elements": "O O O O O O Si O O O O Si O Si O O O O O O Si Si O O O Si O O Si Si O O Si O O O Si Si O O O Si O Si O Si O O O O O Si Si Si O O Si Si O Si O Si O Si O O O Si O O O Si O O O Hf O O O Hf Hf Hf O O O Hf Hf O O O O O O O O O O O Hf O O Hf O Hf O Hf O O Hf Hf O O Hf O O Hf Hf Hf O O O O O Hf Hf Hf O O O O O O Hf O O O Hf Hf O O Hf Hf O O O O Lu Lu O O O Lu O O Lu O Lu O Gd O Lu O O Gd", "tags": "10001101011011010100010001101011110100110100101110011000110110110010001012112222121121221212222111111221211221212112211222212111121221121112221211111111111111111111", "positions_angstrom": [[3.592, 6.401, 14.489], [0.661, 9.747, 8.135], [6.392, 0.08, 5.87], [7.056, 6.276, 7.76], [9.193, 1.571, 11.944], [6.69, 4.376, 9.758], [3.548, 4.322, 8.382], [1.076, 9.314, 13.568], [1.014, 5.761, 5.512], [2.51, 8.113, 9.446], [4.634, 9.334, 12.49], [2.032, 4.522, 5.811], [4.101, 7.2, 11.371], [7.474, 9.058, 9.605], [0.21, 8.219, 6.017], [8.674, 2.119, 9.431], [8.786, 9.761, 6.86], [3.895, 5.715, 9.154], [6.623, 9.384, 8.285], [3.448, 2.837, 9.029], [7.683, 5.137, 8.691], [5.427, 8.103, 11.75], [4.848, 4.446, 7.413], [6.923, 8.059, 5.935], [3.56, 4.6, 5.16], [9.762, 6.926, 9.304], [5.277, 4.443, 12.041], [0.083, 6.417, 7.924], [1.853, 9.644, 9.292], [8.781, 2.547, 7.885], [8.825, 8.258, 9.187], [3.376, 1.012, 14.0], [10.256, 8.603, 14.203], [2.081, 5.656, 10.696], [0.452, 0.403, 5.757], [10.049, 8.946, 18.934], [10.4, 6.648, 6.314], [6.131, 1.59, 6.438], [2.437, 2.346, 15.998], [9.849, 4.754, 14.948], [1.228, 3.154, 5.362], [2.353, 2.228, 14.343], [7.602, 1.926, 6.997], [0.953, 1.858, 6.323], [0.084, 7.103, 10.671], [5.069, 4.354, 5.806], [8.758, 5.752, 9.704], [6.358, 8.287, 10.466], [7.884, 4.19, 12.289], [2.431, 1.623, 6.933], [10.278, 2.245, 7.377], [9.301, 0.673, 15.854], [8.078, 1.442, 10.772], [3.51, 1.493, 8.125], [5.62, 2.829, 5.486], [5.017, 1.381, 7.591], [7.592, 8.355, 13.472], [6.628, 3.886, 11.341], [8.871, 6.285, 5.827], [3.134, 6.741, 10.113], [1.245, 10.148, 10.684], [7.275, 6.494, 6.169], [6.44, 7.356, 12.799], [0.846, 6.058, 11.654], [2.263, 4.556, 7.423], [8.531, 4.134, 7.753], [7.87, 10.382, 10.426], [10.399, 9.663, 6.69], [6.222, 5.468, 5.414], [3.064, 0.186, 8.934], [1.51, 6.892, 12.876], [7.186, 9.444, 6.749], [9.489, 9.904, 14.835], [3.69, 10.117, 23.46], [2.02, 7.439, 18.129], [8.795, 7.394, 19.224], [8.926, 2.471, 21.458], [7.186, 7.677, 23.414], [7.192, 10.12, 23.463], [5.437, 3.718, 23.042], [5.316, 9.635, 19.669], [7.189, 1.06, 21.938], [4.454, 4.364, 18.865], [7.407, 9.036, 19.315], [3.688, 2.424, 23.41], [8.769, 6.203, 15.893], [3.692, 6.305, 21.937], [8.939, -0.059, 21.649], [0.255, 4.785, 12.432], [3.687, 4.868, 23.468], [9.835, 5.961, 17.564], [1.932, 2.464, 21.457], [0.192, 4.864, 23.472], [8.934, 7.718, 21.457], [5.441, -0.058, 21.645], [2.117, 0.072, 18.086], [4.695, 2.115, 17.472], [9.185, 8.142, 13.017], [0.785, 1.73, 18.174], [7.233, 6.124, 19.755], [6.95, 1.032, 19.789], [5.442, 8.97, 23.035], [5.435, 2.468, 21.454], [5.444, 2.546, 19.374], [7.187, 4.869, 23.472], [1.704, 9.206, 19.419], [0.075, 6.397, 19.901], [0.182, 2.422, 23.413], [8.936, 3.719, 23.047], [6.396, 5.486, 18.014], [5.441, 5.189, 21.653], [5.636, 2.821, 14.162], [7.189, 6.308, 21.942], [9.378, 1.942, 18.39], [3.227, 8.792, 15.536], [1.943, 8.967, 23.035], [0.193, 6.302, 21.94], [3.366, 7.108, 16.532], [2.19, 5.391, 16.547], [1.948, 7.714, 21.45], [7.182, 2.426, 23.415], [3.696, 7.675, 23.408], [8.941, 5.192, 21.66], [1.026, 5.642, 18.362], [3.689, 1.056, 21.935], [8.807, 0.2, 19.184], [0.263, 0.996, 16.403], [8.31, 0.04, 17.058], [0.323, 0.586, 19.856], [0.198, 7.673, 23.407], [5.848, 0.308, 15.488], [1.941, 5.186, 21.65], [8.94, 8.971, 23.04], [4.195, 0.963, 19.835], [6.826, 3.512, 18.302], [0.19, 10.114, 23.466], [3.439, 3.725, 17.227], [4.643, 4.548, 13.937], [0.903, 2.036, 13.625], [1.937, -0.062, 21.646], [0.188, 1.054, 21.94], [1.938, 3.718, 23.043], [4.786, 4.452, 16.007], [5.442, 7.717, 21.45], [2.805, 3.771, 13.891], [5.058, 6.885, 17.376], [1.265, 5.463, 14.44], [0.397, 0.398, 12.352], [6.663, 2.16, 11.244], [7.605, 7.793, 15.024], [7.731, 7.196, 17.465], [2.988, 8.305, 13.474], [5.122, 9.674, 17.734], [1.583, 3.63, 18.371], [5.57, 0.729, 13.46], [7.321, 4.924, 16.2], [9.407, 3.346, 13.381], [7.166, 9.888, 13.2], [6.658, 2.651, 16.156], [3.582, 8.804, 19.833], [6.792, 9.098, 16.677], [8.581, 1.921, 15.092], [0.062, 7.345, 15.173], [3.708, 0.315, 16.406]]}, "run_times": ["melt and quench of 2 cells with the learned potential PET-MAD, 64 runs (164 atoms): 4,223 to 5,994 s each on 4 vCPUs (AMD EPYC).", "r²SCAN relaxation in VASP, 128 runs (164 atoms): 2,207 to 19,687 s each on 16 vCPUs (AMD EPYC, Intel Xeon).", "HSE06 single point in VASP, 4 runs (164 atoms): 1,446 to 2,193 s each on 16 vCPUs (AMD EPYC)."]}